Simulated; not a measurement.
{"formula": "LiAlGe", "space_group": "F-43m", "property": "point defect", "of": {"defect": "interstitial H"}, "method": {"name": "HSE06 supercell at one k-point, with the atoms held where r²SCAN left them after a search in PBEsol, and corrected for its size", "program": "VASP 6.6.1, with our DFT code for the band gap and the permittivities, our DFT code for the step to the valence-band top, and pydefect 0.10.1 for the correction", "known_error": "Hydrogen's levels were 0.09 eV from measured ones on average in eight semiconductors. Any check of this hybrid's levels against measurement, here or in the notes, used r²SCAN's step from the supercell's highest filled level to the valence-band top. None was repeated with the hybrid's own step, which is used here. That step is calculated in our DFT code, and is taken to be the same in VASP."}, "notes": ["Charges from +1 to −1 were calculated, in a supercell of 48 atoms whose images lie 10.3 Å apart. There, at one mean-value k-point, away from Γ, VASP relaxed nine defect structures with PBEsol, and then, with r²SCAN, the best at each charge that the defect held. A relaxation stops, often at its first step in the second functional, once it is predicted to gain under 4 meV more in the first or 8 meV in the second, and that gain is counted. One that runs out of steps may have up to 50 meV left. The size correction (after Kumagai and Oba) uses a static permittivity of 16.9.", "Only its likeliest places were calculated, so a lower one may have been missed. Only the nearest neighbours are listed, so longer bonds may be left out."], "caution": "The crystal's structure or ground state is in some doubt; see the notes after the results.", "values": {"host_band_gap_eV": 0.42, "stable_charges": [1, -1], "transition_levels": [{"charges": "+1/-1", "above_valence_band_eV": 0.14, "below_conduction_band_eV": 0.27}]}, "structure": {"cell": {"a": 5.968}, "sites": [["Li", "4a", 0, 0, 0], ["Al", "4b", 0.5, 0.5, 0.5], ["Ge", "4c", 0.25, 0.25, 0.25]], "relaxed_in": "r²SCAN", "starting_structure": "a measured one from the Crystallography Open Database"}, "ground_state": {"method": "r²SCAN", "program": "our DFT code", "energy_above_hull_meV_per_atom": 0, "magnetic_order": "none"}, "notes_on_the_results": {"notes": ["VASP then ran HSE06 on three of the defect's structures and on the perfect cell, with the atoms held. Those are the states that were stable in r²SCAN or might become so, and the hybrid hasn't tested any other charge. The valence-band top is the perfect cell's highest level, moved by HSE06's own step from its k-point to the true top, and the gap of 0.4 eV is HSE06's by our DFT code. The step from the perfect cell's highest filled level to the valence-band top is 0.90 eV, by two HSE06 runs in our DFT code on r²SCAN's structures: the perfect supercell at its one k-point, and the crystal's own cell on a k-mesh. Having only one k-point shifts that level, usually downwards through the exact exchange, and counting the step from it cancels that error.", "As the Fermi level rises through the gap, the defect's charge goes from +1 to −1. (+1/−1) lies 0.14 eV above the valence-band top and 0.27 eV below the conduction-band bottom. It takes more than one electron at once (negative U), and there the charge 0 lies 0.12 eV higher by a hydrogen-like estimate.", "Counting from the valence-band top, the study from r²SCAN's energies, in the same gap, has (+1/−1) at 0.18 eV.", "At a charge of +1, it has 1 Ge at 1.68 Å and 1 Al at 1.77 Å. At a charge of −1, it has 1 Al at 1.80 Å and 1 Li at 2.25 Å.", "The remaining notes are on the crystal's structure and ground state.", "Learned potentials relaxed some other structures of this formula and put them higher, and DFT didn't calculate them, so one may still be lower.", "In r²SCAN, a gap as narrow as this crystal's is often half the real one, or less."]}, "run_times": {"this_property": ["Our DFT code, r²SCAN single point (3 atoms, 6×6×6 k-mesh): 4 s on 4 vCPUs (AMD EPYC).", "Our DFT code, HSE06 single point with band energies (3 atoms, 7×7×7 k-mesh, bands at 2 k-points): 19 s on 16 vCPUs (AMD EPYC).", "Our DFT code, r²SCAN single point with band energies (3 atoms, 7×7×7 k-mesh, bands at 4 k-points): 5 s on 4 vCPUs (AMD EPYC).", "Our DFT code, r²SCAN DFPT Γ-point phonons, permittivity and Born charges with their ground state (3 atoms, 7×7×7 k-mesh, 10×10×10 k-mesh for the density and further k-points of its own for the field's response): 20 s on 4 vCPUs (AMD EPYC).", "pydefect, finite-size charge corrections, 11 runs: 2 s each on 4 vCPUs, summing to 22 s.", "Our DFT code, HSE06 single point of the perfect supercell for the step to the valence-band top (48 atoms, 1 k-point): 24 s on 16 vCPUs (Intel Xeon).", "Our DFT code, HSE06 single point with band edges for the step to the valence-band top (3 atoms, 441 k-points): 16 s on 16 vCPUs (Intel Xeon).", "Its runs, timed or not, include those on the perfect crystal, and the semilocal search for the defect's structures."]}}